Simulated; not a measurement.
{"formula": "PdSO4", "space_group": "P4_2/m", "property": "relaxed structure and formation energy", "method": {"name": "r²SCAN", "program": "dft", "known_error": "On oxides and halides in our tests, it missed measured formation enthalpies by 0.07 eV per atom and volumes by 1% on average. Its competing phases and elements may have used any of our builds. Put on one zero, their energies agreed within 0.13 meV per atom in nine of ten, but about one magnetic run in fifty ended in another state."}, "notes": ["A learned potential took the relaxation's first steps, and DFT finished it. No distortion of lower symmetry was looked for, except any that an order of spins or orbitals brings, so the crystal may be unstable against one.", "The hull is built from a list of measured and predicted phases of these elements, in the same method. Most of those were relaxed by a learned potential and then loosely by DFT, which in a few left the potential's cell as it was.", "In our tests the cohesive energies of 22 transition metals missed by 0.4 eV per atom on average, and a compound carries its elements' errors in proportion.", "The formation energy is relative to fcc Pd (ferromagnetic in r²SCAN, unlike the real metal; the moments lower that metal by about 10 meV per Pd atom), orthorhombic S₈ and O₂ molecules.", "In our tests on compounds of Rh, Ir, Pd, Pt or Au with oxygen or a halogen, the gap in r²SCAN was typically 30 to 50% narrower than HSE06's, which may itself be too wide."], "structure": {"cell": {"a": 4.302, "c": 8.877}, "sites": [["Pd", "2c", 0, 0.5, 0], ["S", "2e", 0, 0, 0.25], ["O", "8k", 0.1872, 0.217, 0.1569]], "relaxed_in": "r²SCAN", "before_relaxation": {"source": "a calculated one from the Open Quantum Materials Database", "space_group": "P4_2/m", "cell": {"a": 4.189, "c": 8.921}, "sites": [["Pd", "2c", 0, 0.5, 0], ["S", "2e", 0, 0, 0.25], ["O", "8k", 0.2035, 0.2153, 0.1571]]}}, "values": {"formation_energy_eV_per_atom": -1.07, "energy_above_hull_meV_per_atom": 0, "cohesive_energy_eV_per_atom": 4.14, "band_gap_eV": 1.9, "gap_is_direct": false, "least_direct_gap_eV": 2.09, "density_g_per_cm3": 4.09, "volume_Å3_per_atom": 13.69, "magnetic_order": "none", "dimensions_of_bonding": 3, "is_polar": false, "nearest_neighbours_Å": {"S–O": 1.48, "Pd–O": 2.02}, "neighbours": {"Pd": "4 O at 2.02 Å [PdO₄ square]", "S": "4 O at 1.48 Å", "O": "1 S at 1.48 Å and 1 Pd at 2.02 Å (S–O–Pd 123°)"}, "lowest_mixture_of_other_formulas": [{"formula": "PdS2O7", "space_group": "P2_1/c", "share_of_atoms": 0.833, "formation_energy_eV_per_atom": -1.104, "structure_is_from": "the Materials Project"}, {"formula": "PdO", "space_group": "P4_2/mmc", "share_of_atoms": 0.167, "formation_energy_eV_per_atom": -0.586, "structure_is_from": "the Materials Project"}], "energy_above_that_mixture_meV_per_atom": -52}, "notes_on_the_results": {"notes": ["Through its 4 O, Pd shares corners with 4 S. Through its 4 O, S shares corners with 4 Pd.", "Another structure of this formula, one from the Materials Project in space group C2/c, lies 9 meV per atom above the crystal.", "The relaxed crystal is itself among the listed phases, one from OQMD.", "No moments survive from a start with parallel spins.", "The band gap is indirect, from M to Z. The least direct gap lies at M."]}, "run_times": {"relaxation_and_ground_state": ["The learned potential PET-MAD, first guess at the structure, which DFT may not use (12 atoms): 15 s on 4 vCPUs (Intel Xeon).", "r²SCAN single point, 2 runs (12 atoms): 10 s (64 k-points, spin-polarised) and 11 s (216 k-points) on 4 vCPUs (AMD EPYC).", "r²SCAN relaxation (12 atoms, 64 k-points, 6 steps): 10 s on 4 vCPUs (AMD EPYC).", "r²SCAN single point with band energies, 3 runs (12 atoms, 64 k-points): from 8 s (bands at 11 k-points) to 12 s (bands at 73 k-points) on 4 vCPUs (AMD EPYC), summing to 29 s.", "Together these used 5.0 vCPU-minutes."]}}